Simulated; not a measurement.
{"formula": "LiCaNiF6", "space_group": "P-31c", "property": "dielectric response", "method": {"name": "r²SCAN+U (U = 2.4 eV on Ni) finite displacements for the vibrations and the Born charges, by forces and Berry phases, and PBEsol+U (U = 6.2 eV on Ni) perturbation theory for the electronic permittivity, at 0 K, in its magnetic order", "program": "dft", "known_error": "In our tests on magnetic insulators, nearly all with a U, PBEsol's electronic permittivity on its own structures was typically 17% above the measured one (17 crystals, whose mean errors ran from 5 to 40%), and in CrN, where it stood in as it does here, both permittivities were about 35% above those of one measured film."}, "notes": ["The indices and the reflectance, at normal incidence, hold well below the gap and above the vibrations, and the polarisability is by Clausius and Mossotti's relation. A single permittivity is a mean over directions, and the single index and the reflectance follow from the mean electronic permittivity. The principal indices are listed lowest first, and the birefringence is their spread.", "Tensors have x along a and y in the plane of a and b, and a Born tensor is that of the atom at its site's listed position, with a row for each direction of the field.", "The listed frequencies are harmonic, at Γ and transverse, with each degenerate set given once. Stability away from Γ wasn't calculated.", "The remaining notes are on the crystal's structure and ground state.", "In our tests on five chlorides and bromides, the gap in r²SCAN with a U was up to 1.5 eV too narrow. We have tested no fluoride, whose gap may be several eV too narrow.", "r²SCAN+U can choose the wrong magnetic order, or give one to a crystal that really has none."], "caution": "The crystal's structure or ground state is in some doubt; see the notes after the results.", "structure": {"cell": {"a": 5.077, "c": 9.73}, "sites": [["Li", "2c", "1/3", "2/3", 0.25], ["Ca", "2b", 0, 0, 0], ["Ni", "2d", "2/3", "1/3", 0.25], ["F", "12i", 0.0159, 0.3648, 0.6408]], "relaxed_in": "r²SCAN+U (U = 2.4 eV on Ni)", "starting_structure": "a calculated one from the Materials Project"}, "values": {"static_permittivity": 7.33, "electronic_permittivity": 2.61, "ionic_permittivity": 4.72, "refractive_index": 1.62, "principal_refractive_indices": [1.6, 1.624, 1.624], "birefringence": 0.024, "reflectance_below_the_gap": 0.055, "electronic_polarisability_Å3_per_formula_unit": 9.06, "static_permittivity_tensor": [[7.2, 0, 0], [0, 7.2, 0], [0, 0, 7.58]], "electronic_permittivity_tensor": [[2.64, 0, 0], [0, 2.64, 0], [0, 0, 2.56]], "born_charges_e": [{"site": "Li", "mean": 1.04, "tensor": [[1.18, 0, 0], [0, 1.18, 0], [0, 0, 0.75]]}, {"site": "Ca", "mean": 2.6, "tensor": [[2.47, -0.3, 0], [0.3, 2.47, 0], [0, 0, 2.86]]}, {"site": "Ni", "mean": 2.92, "tensor": [[2.98, 0, 0], [0, 2.98, 0], [0, 0, 2.79]]}, {"site": "F", "mean": -1.09, "tensor": [[-0.89, -0.2, -0.07], [-0.19, -1.33, -0.51], [-0.05, -0.5, -1.07]]}], "infrared_active_frequencies_cm-1": [116, 123, 153, 184, 219, 247, 275, 296, 331, 332, 364, 400, 481, 486], "permittivity_that_each_adds": [0.17, 0.83, 0.96, 0.04, 0.06, 0.06, 0.57, 0.46, 0.15, 0.01, 0.05, 0.67, 0.31, 0.37], "other_optical_frequencies_cm-1": [91, 114, 150, 214, 215, 228, 239, 246, 256, 276, 325, 331, 335, 356, 373, 405, 492, 534, 549, 581], "highest_polar_longitudinal_frequency_cm-1": 587}, "ground_state": {"method": "r²SCAN+U", "program": "dft", "energy_above_hull_meV_per_atom": 23, "magnetic_order": "antiferromagnetic", "kind_of_order_is_decided_in_this_method": false}, "notes_on_the_results": {"notes": ["Perturbation theory here doesn't take r²SCAN with spin, so the electronic permittivity is PBEsol+U's, on the same structure. HSE06 gave no electronic permittivity. In HSE06 this magnet came out with no gap, or almost none. Its states weren't searched in that functional, so that needn't be the lowest. So PBEsol stood in for HSE06, with a U of 6.2 eV on Ni. In our tests PBEsol+U's value was 8 to 34% above HSE06's in seven magnets, and 81% in one with a narrow gap, so it doesn't compare well with another crystal's in HSE06.", "Of the 4.72 that the ions add to the mean permittivity, 0.96 comes from the vibration at 153 cm⁻¹ (kinetic energy 74% F and 26% Ca), 0.83 from that at 123 cm⁻¹ (73% F and 26% Ca) and 0.67 from that at 400 cm⁻¹ (57% Li and 43% F). The lowest vibration that adds 0.1 or more is at 116 cm⁻¹ (90% F), and adds 0.17. The polar vibrations' mean frequency, weighted by what each adds and taken over inverse squares, is 188 cm⁻¹.", "The lowest optical vibration's kinetic energy is 68% F and 29% Ni, and the highest one's 61% F, 28% Ni and 11% Li.", "The structure's symmetry forbids piezoelectricity.", "For comparison, the crystal was relaxed again and calculated wholly in PBEsol, with a U of 6.2 eV on Ni. Its volume there is 0.3% larger. Its gap on the k-mesh is then 2.25 eV. That gives a mean electronic permittivity of 2.62 and a static one of 7.59, with the lowest vibration at 88 cm⁻¹. That relaxation, and any run in PBEsol with phonons or Berry phases, count in this record's times, but not in its values.", "The remaining notes are on the crystal's structure and ground state.", "Another structure of this formula, one from the Materials Project in space group Cc, which starts out like the crystal and relaxes to a lower minimum that is 2% smaller in volume, lies 10 meV per atom below the crystal.", "The magnetic order is undecided, since the lowest states are too close to rank with confidence.", "The gap depends on the order: in r²SCAN+U and on the same k-points, another state, with a net moment of 3.0 μB per formula unit, has a gap that is 0.05 eV narrower."]}, "run_times": {"this_property": ["r²SCAN+U finite-difference Γ-point phonons with their ground state (18 atoms, 75 k-points, spin-polarised): 9.0 min on 16 vCPUs (Intel Xeon).", "r²SCAN+U single point with Berry-phase polarisation (18 atoms, 108 k-points, spin-polarised): 31 s on 4 vCPUs (Intel Xeon).", "r²SCAN+U single point with Berry-phase polarisation, 9 runs (18 atoms, 108 k-points, spin-polarised): 31 to 56 s each on 16 vCPUs (Intel Xeon), summing to 5.9 min.", "HSE06 single point (18 atoms, 32 k-points, spin-polarised): 6.7 min on 16 vCPUs (Intel Xeon).", "PBEsol+U single point, 8 runs (18 atoms, spin-polarised): from 6 s (32 k-points, light settings) to 43 s (256 k-points) on 4 vCPUs, summing to 2.1 min.", "PBEsol+U search for the lowest filling of the orbitals, 3 runs (18 atoms, 12 k-points, spin-polarised, light settings): 7 s to 3.6 min each on 4 vCPUs, summing to 3.9 min.", "PBEsol+U single point with band energies, 6 runs (18 atoms, 256 k-points, spin-polarised): from 16 s (bands at 21 k-points) to 46 s (bands at 24 k-points) on 16 vCPUs, summing to 2.4 min.", "PBEsol+U DFPT permittivity and Born charges with their ground state (18 atoms, 75 k-points, 144-point k-mesh for the field's response in a reduced basis, spin-polarised): 3.8 min on 16 vCPUs (Intel Xeon).", "PBEsol+U relaxation (18 atoms, 48 k-points, spin-polarised, 5 steps): 21 s on 4 vCPUs (AMD EPYC).", "PBEsol+U DFPT Γ-point phonons, permittivity and Born charges with their ground state (18 atoms, 75 k-points, 144-point k-mesh for the field's response in a reduced basis, spin-polarised): 14 min on 16 vCPUs (Intel Xeon).", "Together these used 12 vCPU-hours."]}}